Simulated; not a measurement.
{"formula": "Zn4MnTe5", "space_group": "I-4", "property": "band gap and magnetic moments under pressure", "method": {"name": "r²SCAN+rVV10, from cells of slightly less and more volume with the shape and atoms relaxed, at 0 K", "program": "dft", "known_error": "In our tests of r²SCAN on nine mostly stiff crystals without moments, the gap's dE/d ln V was on average 1.0 eV from the measured one and its dE/dP 7 meV per GPa, though a soft crystal's error per GPa can be many times that, and those tests say nothing of a magnet's slopes."}, "notes": ["The slopes leave out spin–orbit coupling, which can change them.", "The remaining notes are on the crystal's structure and ground state.", "Without a U, the gap in r²SCAN+rVV10 of a compound with moments on an open d shell can be several times too narrow.", "With spin–orbit coupling a gap in r²SCAN+rVV10 is usually too narrow, so it needn't be nearer the real one than the gap without.", "r²SCAN+rVV10 can choose the wrong magnetic order, or give one to a crystal that really has none."], "caution": "Some of these results are doubtful; see the notes after them.", "structure": {"cell": {"a": 9.679, "c": 6.128}, "sites": [["Zn", "8g", 0.0999, 0.3022, 0.5005], ["Mn", "2a", 0, 0, 0], ["Te", "2c", 0, 0.5, 0.25], ["Te", "8g", 0.1025, 0.7964, 0.7428]], "relaxed_in": "r²SCAN+rVV10", "starting_structure": "a calculated one, made by putting other elements into a structure from the Materials Project or the Crystallography Open Database and relaxing it with the learned potential PET-OMat"}, "values": {"gap_slope_with_pressure_meV_per_GPa": -37.3, "gap_slope_with_log_volume_eV": 1.87, "least_direct_gap_slope_with_log_volume_eV": null, "log_moment_slope_with_log_volume": 0.08, "hydrostatic_bulk_modulus_GPa": 50.1}, "ground_state": {"method": "r²SCAN+rVV10", "program": "dft", "energy_above_hull_meV_per_atom": 13, "band_gap_eV": 1.89, "band_gap_with_spin_orbit_eV": 1.66, "magnetic_order": "antiferromagnetic"}, "notes_on_the_results": {"notes": ["With 2% less and more volume (steps of 0.02 in ln V), and the shape and atoms relaxed, in the same magnetic order, the pressure changes by +1.05 and −0.96 GPa, which is a bulk modulus of 50.1 GPa. Each 1% of volume changes a by 0.34% and c by 0.32%.", "The r²SCAN+rVV10 gap changes by −39 meV when squeezed and by +36 meV when stretched, so dE/d ln V is 1.87 eV and dE/dP is −37.3 meV per GPa.", "The least direct gap changes by −25 meV when squeezed and by −64 meV when stretched. Those make no single slope. The squeezed side alone gives a dE/d ln V of 1.25 eV and the stretched side −3.19, and neither counts as a result.", "The integral of the spin density's size, which is 0.50 μB per atom, changes by −0.17% when squeezed and by +0.16% when stretched, so d ln m/d ln V is 0.08.", "The remaining notes are on the crystal's structure and ground state.", "The ground state's band edges weren't searched for again with spin–orbit coupling, so its gap with that may be too wide."]}, "run_times": {"this_property": ["r²SCAN+rVV10 relaxation in a fixed cell, 5 runs (20 atoms, 72 k-points, spin-polarised): from 35 s (1 step) to 50 s (3 steps) on 16 vCPUs (AMD EPYC), summing to 3.7 min.", "r²SCAN+rVV10 single point with band energies, 3 runs (20 atoms, 72 k-points, spin-polarised): from 71 s to 81 s (both of those: bands at 48 k-points) on 16 vCPUs (AMD EPYC), summing to 3.8 min.", "Together these used 2.0 vCPU-hours."]}}